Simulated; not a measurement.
{"formula": "Zn3(BO3)(PO4)", "space_group": "Cm", "property": "surface energy and band edges", "of": {"face": "(1 1 -1)", "terminations": ["O (out of ZnO), with O at 0.26 Å, O at 0.36 Å, Zn at 0.60 Å, B at 0.76 Å and Zn at 1.22 Å beneath it as cut", "O, with Zn (out of ZnO) at 1.01 Å and O at 1.09 Å beneath it as cut"]}, "method": {"name": "r²SCAN on a slab", "program": "dft"}, "notes": ["The cut isn't flat, but goes round some atoms.", "The cut breaks 15.6 Zn–O (1.98 to 2.13 Å) bonds per nm², besides 3.5 Zn–O (2.45 to 2.50 Å) contacts, for the two new faces together.", "The slab's two sides differ, so its energy and stress are their means, and any pair of numbers is in the order of the terminations.", "The slab is bare and stoichiometric. A learned potential (PET-OMat) chose its cut.", "The remaining notes are on the crystal's structure and ground state.", "The gap in r²SCAN is typically 20 to 30% too narrow, by our tests."], "caution": "Some of these results are doubtful; see the notes after them.", "values": {"mean_surface_energy_J_per_m2": null, "ionisation_energy_eV": null, "electron_affinity_eV": null}, "structure": {"cell": {"a": 9.727, "b": 12.738, "c": 4.891, "beta": 119.86}, "sites": [["Zn", "4b", 0, 0.1089, 0], ["Zn", "4b", 0.02, 0.363, 0.9976], ["Zn", "4b", 0.1911, 0.2493, 0.6926], ["B", "4b", 0.3603, 0.287, 0.3623], ["P", "2a", 0.1953, 0, 0.6937], ["P", "2a", 0.6498, 0, 0.6013], ["O", "2a", 0.0482, 0, 0.3604], ["O", "2a", 0.1471, 0, 0.95], ["O", "2a", 0.5678, 0, 0.2373], ["O", "2a", 0.8303, 0, 0.7387], ["O", "4b", 0.0996, 0.4003, 0.7034], ["O", "4b", 0.2087, 0.2825, 0.3156], ["O", "4b", 0.2918, 0.1005, 0.7286], ["O", "4b", 0.3864, 0.2798, 0.1091], ["O", "4b", 0.4886, 0.294, 0.6638]], "relaxed_in": "r²SCAN", "starting_structure": "a measured one from the Crystallography Open Database", "slab": {"atoms": 120, "thickness_A": 22.8, "surface_cell": {"a": 8.01, "b": 8.03, "gamma": 116.5}}}, "ground_state": {"method": "r²SCAN", "program": "dft", "energy_above_hull_meV_per_atom": 5, "magnetic_order": "none"}, "notes_on_the_results": {"notes": ["As cut, the slab has an electric field inside, from a polar cut or from charge that passes between its sides, and it wasn't relaxed. Another termination of this face needn't have one. Such a field tilts a slab's levels, and makes its energy depend on its thickness. So its figures are unreliable, and none is given as a value."], "on_the_method": {"known_error": "None applies, since it gives no value."}}, "run_times": {"this_property": ["The learned potential PET-OMat, first guess at the structure, which DFT may not use (24 atoms): 12 s on 4 vCPUs (AMD EPYC).", "The learned potential PET-OMat, screening and relaxations of candidate slabs, 4 runs (at most 128 atoms): from 2.4 min (1 face) to 10 min (15 faces) on 16 vCPUs, summing to 21 min.", "r²SCAN relaxation in a fixed cell, 5 runs (cell with vacuum): from 23 s (48 atoms, 8 k-points, 6 steps) to 4.1 min (120 atoms, 25 k-points, 3 steps) on 16 vCPUs (AMD EPYC), summing to 9.3 min.", "r²SCAN single point, 17 runs: from 20 s (24 atoms, 128 k-points) to 8.3 min (120 atoms, 49 k-points, cell with vacuum) on 16 vCPUs (AMD EPYC), summing to 47 min.", "r²SCAN single point, 5 runs: from 30 s (24 atoms, 54 k-points) to 44 s (24 atoms, 70 k-points) on 4 vCPUs (AMD EPYC), summing to 3.0 min.", "r²SCAN single point with band energies, 2 runs (cell with vacuum): 89 s (72 atoms, 15 k-points, bands at 29 k-points) and 9.4 min (120 atoms, 49 k-points, bands at 20 k-points) on 16 vCPUs (AMD EPYC).", "r²SCAN single point with band energies, 2 runs (24 atoms, bands at 1 k-point): 15 s (24 k-points) and 20 s (45 k-points) on 4 vCPUs (AMD EPYC).", "HSE06 single point with band energies (24 atoms, 24 k-points, bands at 3 k-points): 32 s on 16 vCPUs (AMD EPYC).", "HSE06 single point, 2 runs (cell with vacuum): 6.5 min (48 atoms, 6 k-points) and 34 min (72 atoms, 9 k-points) on 16 vCPUs (AMD EPYC).", "Together these used 35 vCPU-hours.", "These runs were for 5 cuts of its faces together."]}}